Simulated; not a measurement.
{"formula": "Sr7Pt3", "space_group": "Pnma", "property": "electric field gradients and quadrupole couplings", "method": {"name": "r²SCAN", "program": "dft", "known_error": "These runs use's own PAW data, which differ from the ground state's."}, "notes": ["The gradients are for atoms at rest. Vzz is the tensor's principal value of largest size. A coupling is the size of eQVzz/h, for the isotope's tabulated quadrupole moment Q (Stone, IAEA, INDC(NDS)-0833, 2021). A site's number counts its element's sites in the structure's order.", "Spin–orbit coupling is left out, which can move the gradients at and beside Pt. In our tests it moved some heavy elements' by next to nothing, and Bi's in Bi₂Se₃ by over half."], "caution": "Some of these results are doubtful; see the notes after them.", "structure": {"cell": {"a": 7.981, "b": 24.361, "c": 7.176}, "sites": [["Sr", "4c", 0.1762, 0.25, 0.1497], ["Sr", "8d", 0.0447, 0.618, 0.6572], ["Sr", "8d", 0.1665, 0.5229, 0.1776], ["Sr", "8d", 0.1809, 0.6743, 0.1876], ["Pt", "4c", 0.02, 0.25, 0.5335], ["Pt", "8d", 0.1225, 0.0947, 0.9643]], "relaxed_in": "r²SCAN", "starting_structure": "a measured one from the Crystallography Open Database"}, "values": {"sites": {"Sr1": {"Vzz_1e21_V_per_m2": -6.26, "asymmetry": 0.35, "isotope": "87Sr", "quadrupole_coupling_size_MHz": 46.2, "highest_NQR_line_MHz": 7.62}, "Sr2": {"Vzz_1e21_V_per_m2": -4.84, "asymmetry": 0.71, "isotope": "87Sr", "quadrupole_coupling_size_MHz": 35.7, "highest_NQR_line_MHz": 5.7}, "Sr3": {"Vzz_1e21_V_per_m2": 4.8, "asymmetry": 0.67, "isotope": "87Sr", "quadrupole_coupling_size_MHz": 35.4, "highest_NQR_line_MHz": 5.69}, "Sr4": {"Vzz_1e21_V_per_m2": -3.25, "asymmetry": 0.6, "isotope": "87Sr", "quadrupole_coupling_size_MHz": 24.0, "highest_NQR_line_MHz": 3.88}, "Pt1": {"Vzz_1e21_V_per_m2": -6.95, "asymmetry": 0.83, "Vzz_axis": "along b"}, "Pt2": {"Vzz_1e21_V_per_m2": 7.75, "asymmetry": 0.99}}}, "ground_state": {"method": "r²SCAN", "program": "dft", "energy_above_hull_meV_per_atom": 0, "magnetic_order": "none"}, "notes_on_the_results": {"notes": ["By Löwdin's projections in the DFT code, Pt1's d orbitals hold 9.21 electrons, and dxy + dx²−y² − (dxz + dyz)/2 − dz² is −0.02, with z along the axis of Vzz; Pt2's d orbitals hold 9.21 electrons, and dxy + dx²−y² − (dxz + dyz)/2 − dz² is +0.01, with z along the axis of Vzz. These counts move charge from anions to cations, so they compare only between sites with like neighbours, and to about 0.03 electron. A positive imbalance makes Vzz more positive, but uneven p orbitals, which aren't counted, often outweigh it.", "The gradient at Pt1 and Pt2 is what is left of large parts that cancel.", "At Sr1, Sr2, Sr3 and Sr4, a coarser mesh of k-points may change the gradient by up to a quarter, or by 0.04 × 10²¹ V/m² where it is small.", "We haven't compared a gradient at Pt1 and Pt2 with measurement, so the known error doesn't cover it.", "Where the asymmetry is near 1, Vzz's sign and axis say little."]}, "run_times": {"this_property": ["r²SCAN single point with electric field gradients (40 atoms, 100 k-points): 1.9 min on 16 vCPUs (Intel Xeon).", "r²SCAN single point with electric field gradients on a coarser k-mesh as a check (40 atoms, 40 k-points): 2.1 min on 4 vCPUs (Intel Xeon).", "r²SCAN single point (40 atoms, 80 k-points): 2.0 min on 16 vCPUs (AMD EPYC).", "Together these used 72 vCPU-minutes."]}}